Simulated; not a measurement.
{"formula": "CsErZnSe3", "space_group": "Cmcm", "property": "point defect", "of": {"defect": "Se vacancy", "site": ["Se", "8f", 0, 0.3817, 0.5564]}, "method": {"name": "DD-RSH-CAM supercell at one k-point, with the atoms held where r²SCAN+rVV10 left them after a search in PBEsol, and corrected for its size", "program": "VASP 6.6.1, with our DFT code for the band gap and the permittivities, and pydefect 0.10.1 for the correction", "known_error": "Seven anion vacancies' levels were 0.2 eV from measured ones on average."}, "notes": ["Charges from +2 to 0 were calculated, in a supercell of 48 atoms whose images lie 10.0 Å apart. There, at one mean-value k-point, away from Γ, VASP relaxed seven defect structures with PBEsol, and then, with r²SCAN+rVV10, the best at each charge that the defect held. A relaxation stops, often at its first step in the second functional, once it is predicted to gain under 4 meV more in the first or 8 meV in the second, and that gain is counted. One that runs out of steps may have up to 50 meV left. The size correction (after Kumagai and Oba) uses a static permittivity of 6.7 to 12.3 by axis. Of two sites it is on the one that is lowest at a charge of +2, by 0.49 eV in PBEsol. Its other charges were started only there, and on another site its levels may differ.", "The remaining notes are on the crystal's structure and ground state.", "Er is calculated as trivalent, with its 4f electrons held in the core, so their moment and levels are left out. Its PAW file is pslibrary's, regenerated with an added f projector that was set by agreement with VASP.", "The gap in r²SCAN+rVV10 is usually too narrow, but the 4f levels that are left out, above all Pr's and Tb's, can really lie inside a wide gap, and make the real one narrower still."], "caution": "Some of these results are doubtful; see the notes after them.", "values": {"host_band_gap_eV": 3.64, "stable_charges": [2, 1, 0], "further_charges_may_be_stable": true, "transition_levels": [{"charges": "+2/+1", "above_valence_band_eV": 1.69, "below_conduction_band_eV": 1.96}, {"charges": "+1/0", "above_valence_band_eV": 1.82, "below_conduction_band_eV": 1.83}]}, "structure": {"cell": {"a": 4.092, "b": 15.799, "c": 10.8}, "sites": [["Cs", "4c", 0, 0.2587, 0.25], ["Er", "4a", 0, 0, 0], ["Zn", "4c", 0, 0.5407, 0.25], ["Se", "4c", 0, 0.946, 0.25], ["Se", "8f", 0, 0.3817, 0.5564]], "relaxed_in": "r²SCAN+rVV10", "starting_structure": "a measured one from the Crystallography Open Database"}, "ground_state": {"method": "r²SCAN+rVV10", "program": "our DFT code", "energy_above_hull_meV_per_atom": 0, "magnetic_order_without_4f_moments": "none"}, "notes_on_the_results": {"notes": ["VASP then ran DD-RSH-CAM on three of the defect's structures and on the perfect cell, with the atoms held. Those are the states that were stable in r²SCAN or might become so, and the hybrid hasn't tested any other charge. The valence-band top is the perfect cell's highest level, moved by r²SCAN's step from its k-point to the true top, and the gap of 3.6 eV is DD-RSH-CAM's by our DFT code. The 4f electrons of Er are held in the core, so any band edge, level or trapping that they would bring is left out. DD-RSH-CAM's share of exact exchange falls from 100% at short range to 20% at long range, which is the inverse of the crystal's electronic permittivity, and is half way between at 0.4 Å.", "As the Fermi level rises through the gap, the defect's charge seems to go from +2 to +1, then 0. (+2/+1) lies 1.69 eV above the valence-band top and 1.96 eV below the conduction-band bottom. (+1/0) lies 1.82 eV above the valence-band top and 1.83 eV below the conduction-band bottom. No negative state was found to be stable in the gap.", "Counting from the valence-band top, the study from r²SCAN+rVV10's energies, in HSE06's gap of 3.0 eV, has (+2/+1) at 1.08 eV; (+1/0) at 1.19 eV. That puts (+2/+1) 1.97 eV and (+1/0) 1.86 eV below HSE06's conduction-band bottom.", "At a charge of +2, its nearest Zn (at first 2.42 Å away) moves about 0.6 Å outwards, and its 2 nearest Er (at first 2.84 Å away) move about 0.4 Å outwards. At a charge of +1, with one unpaired electron and 61% of the atoms' spin on one Zn and two Er, its nearest Zn (at first 2.42 Å away) moves about 0.1 Å inwards, and its 2 nearest Er (at first 2.84 Å away) move about 0.25 Å outwards. At a charge of 0, its nearest Zn (at first 2.42 Å away) moves about 0.55 Å inwards, and its 2 nearest Er (at first 2.84 Å away) move about 0.1 Å outwards.", "No run was made at a negative charge, since the search stops where PBEsol shows no level of the defect's own for more electrons, so such a state isn't ruled out.", "The study in r²SCAN has these doubts, which the hybrid hasn't tested. A separate search, for the crystal's doping limits, found this defect lower, with a formation energy at the valence-band top of 4.49 eV at a charge of −1 and 7.25 eV at −2, though perhaps on another site. So a stable charge or a level may be missing or wrong here.", "The charge +1 is stable by only 0.07 eV, which is within this method's error, so it may not be stable at all."]}, "run_times": {"this_property": ["Our DFT code, r²SCAN DFPT permittivity and Born charges with their ground state (12 atoms, 81 k-points, 768-point k-mesh for the field's response in a reduced basis): 7.6 min on 16 vCPUs (Intel Xeon).", "Our DFT code, RPA@r²SCAN dielectric matrix at one q-point with its ground state (12 atoms, 3 k-points, 1,456 empty bands, 150 eV screening cutoff): 38 s on 16 vCPUs (AMD EPYC).", "Our DFT code, DD-RSH-CAM single point (12 atoms, 48 k-points): 2.2 min on 16 vCPUs (AMD EPYC).", "Our DFT code, DD-RSH-CAM's screened stand-in single point with band energies (12 atoms, 48 k-points, bands at 1 k-point): 3.1 min on 16 vCPUs (Intel Xeon).", "Our DFT code, r²SCAN single point, 2 runs (12 atoms): 16 s (48 k-points) and 25 s (120 k-points) on 4 vCPUs (Intel Xeon).", "Our DFT code, r²SCAN single point with band energies (12 atoms, 48 k-points, bands at 49 k-points): 9 s on 16 vCPUs (AMD EPYC).", "Our DFT code, r²SCAN single point with band energies (12 atoms, 48 k-points, bands at 8 k-points): 17 s on 4 vCPUs (Intel Xeon).", "Our DFT code, HSE06 single point with band energies (12 atoms, 48 k-points, bands at 1 k-point): 5.4 min on 16 vCPUs (Intel Xeon).", "Our DFT code, r²SCAN single point with band energies (12 atoms, 81 k-points, bands at 4 k-points): 59 s on 4 vCPUs (Intel Xeon).", "Our DFT code, r²SCAN DFPT Γ-point phonons, permittivity and Born charges with their ground state (12 atoms, 81 k-points, 768-point k-mesh for the field's response in a reduced basis): 32 min on 16 vCPUs (Intel Xeon).", "pydefect, finite-size charge corrections, 9 runs: 2 to 3 s each on 4 vCPUs, summing to 19 s.", "Its runs, timed or not, include those on the perfect crystal, and the semilocal search for the defect's structures."]}}